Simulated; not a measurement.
{"formula": "Mn3AuN", "space_group": "Pm-3m", "property": "surface energy and work function", "of": {"face": "(1 1 0)", "termination": "half a plane of Mn, with MnAuN at 1.42 Å beneath it as cut"}, "method": {"name": "r²SCAN on a slab", "program": "dft", "known_error": "In our r²SCAN tests on four faces of Fe and Ni, work functions were 0.25 to 1.0 eV too low, and Fe's mean surface energy matched measurement; other magnets' are untested."}, "notes": ["The slab was started in the crystal's magnetic order, and no other was tried at the face.", "The surface stress is rough: in our test on one face of a metal, it went from 0.8 to 1.9 N/m with the mesh and the thickness.", "The moments are sizes, for each element's outermost atoms, however deep those lie. Each is within a sphere whose radius is about 0.4 of its atom's shortest bond, so a change in that bond at the face changes the value by that alone.", "The cut leaves half of one plane on each side, and a face that ends in a whole plane can have very different values.", "The cut breaks 26.3 Mn–Au (2.84 Å), 26.3 Mn–Mn (2.84 Å) and 8.8 Mn–N (2.01 Å) bonds per nm², for the two new faces together.", "The slab is bare and stoichiometric. A learned potential (PET-OMat) chose its cut and starting positions, from which r²SCAN relaxed it. A reconstruction may have been missed, and no other thickness was tried.", "The values leave out spin–orbit coupling.", "The remaining notes are on the crystal's structure and ground state.", "r²SCAN can give a metal moments that are too large, or that the real one lacks, and can choose the wrong order.", "r²SCAN's large moments on Mn made several metals' volumes over 5% too large in our tests."], "caution": "The crystal's structure or ground state is in some doubt; see the notes after the results.", "values": {"surface_energy_J_per_m2": 1.94, "work_function_eV": 3.93, "tensile_surface_stress_averaged_over_directions_N_per_m": 0.4, "outer_atoms_move_out_from_slab_middle_A": {"Mn": -0.07}, "moment_within_spheres_of_topmost_atoms_μB": {"Mn": 3.61}, "their_moment_within_spheres_in_the_crystal_μB": {"Mn": 3.29}}, "structure": {"cell": {"a": 4.017}, "sites": [["Mn", "3c", 0, 0.5, 0.5], ["Au", "1a", 0, 0, 0], ["N", "1b", 0.5, 0.5, 0.5]], "relaxed_in": "r²SCAN", "starting_structure": "a calculated one from the Materials Cloud three-dimensional crystals database, as copied in the data set Massive Atomic Diversity", "slab": {"atoms": 40, "thickness_A": 11.4, "surface_cell": {"a": 5.68, "b": 8.03, "gamma": 90.0}}}, "ground_state": {"method": "r²SCAN", "program": "dft", "energy_above_hull_meV_per_atom": 0, "magnetic_order": "ferromagnetic", "kind_of_order_is_decided_in_this_method": false}, "notes_on_the_results": {"notes": ["Another cut of this face gives 1.84 J/m², as the mean of its two sides.", "The remaining notes are on the crystal's structure and ground state.", "The magnetic order is undecided, since the lowest states are too close to rank with confidence."]}, "run_times": {"this_property": ["The learned potential PET-OMat, first guess at the structure, which DFT may not use (5 atoms): 11 s on 4 vCPUs (Intel Xeon).", "The learned potential PET-OMat, screening and relaxations of candidate slabs, 3 runs (at most 96 atoms): from 20 s (1 face) to 1.9 min (7 faces) on 16 vCPUs, summing to 2.7 min.", "r²SCAN relaxation in a fixed cell, 5 runs (spin-polarised, cell with vacuum): from 31 s (25 atoms, 49 k-points, 6 steps) to 2.1 min (40 atoms, 35 k-points, 5 steps) on 16 vCPUs, summing to 6.1 min.", "r²SCAN single point, 7 runs (spin-polarised): from 31 s (25 atoms, 100 k-points, cell with vacuum) to 8.2 min (50 atoms, 60 k-points, cell with vacuum) on 16 vCPUs, summing to 18 min.", "r²SCAN single point, 3 runs (5 atoms, spin-polarised): from 49 s (3,332 k-points) to 2.1 min (3,220 k-points) on 4 vCPUs (Intel Xeon), summing to 4.8 min.", "Together these used 7.5 vCPU-hours.", "These runs were for 5 cuts of its faces together."]}}